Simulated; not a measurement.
{"formula": "CdTe", "space_group": "P6_422", "property": "point defect", "of": {"defect": "Te vacancy"}, "method": {"name": "HSE06 supercell at one k-point, with the atoms held where r²SCAN+rVV10 left them after a search in PBEsol, and corrected for its size", "program": "VASP 6.6.1, with our DFT code for the band gap and the permittivities, and pydefect 0.10.1 for the correction", "known_error": "Seven anion vacancies' levels were 0.5 eV from measured ones on average."}, "notes": ["Charges from +2 to 0 were calculated, in a supercell of 54 atoms whose images lie 13.0 Å apart. There, at one mean-value k-point, away from Γ, VASP relaxed seven defect structures with PBEsol, and then, with r²SCAN+rVV10, the best at each charge that the defect held. A relaxation stops, often at its first step in the second functional, once it is predicted to gain under 4 meV more in the first or 8 meV in the second, and that gain is counted. One that runs out of steps may have up to 50 meV left. The size correction (after Kumagai and Oba) uses a static permittivity of 17.2 to 17.9 by axis.", "Only the nearest neighbours are listed, so longer bonds may be left out.", "A shallow level's depth isn't the hybrid's own, since the model takes its mass and permittivity from the study in r²SCAN.", "The remaining notes are on the crystal's structure and ground state.", "A real form can lie above another if it is made at high pressure or temperature. DFT can also misrank two forms, as r²SCAN puts rutile above anatase, and hcp Co above bcc.", "Without spin–orbit coupling, a narrow gap in r²SCAN+rVV10 of a compound of Sb, Te, Hg or Tl can be too wide as well as too narrow."], "caution": "Some of these results are doubtful; see the notes after them.", "values": {"host_band_gap_eV": 0.92, "stable_charges": [2, 1, 0], "further_charges_may_be_stable": true, "transition_levels": [{"charges": "+2/+1", "above_valence_band_eV": 0.9, "below_conduction_band_eV": 0.01, "kind": "shallow donor"}, {"charges": "+1/0", "above_valence_band_eV": 0.92, "below_conduction_band_eV": 0.0, "kind": "shallow donor"}]}, "structure": {"cell": {"a": 4.526, "c": 10.426}, "sites": [["Cd", "3c", 0.5, 0, 0], ["Te", "3d", 0.5, 0, 0.5]], "relaxed_in": "r²SCAN+rVV10", "starting_structure": "a calculated one from the Materials Project"}, "ground_state": {"method": "r²SCAN+rVV10", "program": "our DFT code", "energy_above_hull_meV_per_atom": 72, "magnetic_order": "none"}, "notes_on_the_results": {"notes": ["VASP then ran HSE06 on three of the defect's structures and on the perfect cell, with the atoms held. Those are the states that were stable in r²SCAN or might become so, and the hybrid hasn't tested any other charge. The valence-band top is the perfect cell's highest level, moved by r²SCAN's step from its k-point to the true top, and the gap of 0.9 eV is HSE06's by our DFT code. These values leave out spin–orbit coupling, which narrows the ground state's gap by 0.09 eV.", "As the Fermi level rises through the gap, the defect's charge goes from +2 to +1, then 0. (+2/+1) is shallow: no deeper state of its electron was found, and a hydrogen-like model with a calculated band mass of 0.089 free-electron masses binds it by roughly 0.015 eV. (+1/0) is shallow: no deeper state of its electron was found, and a hydrogen-like model with a calculated band mass of 0.089 free-electron masses binds it by under 0.01 eV. No negative state was found to be stable in the gap.", "Counting from the valence-band top, the study from r²SCAN+rVV10's energies, in the same gap, has (+2/0) at 0.89 eV.", "At a charge of +2, one Cd atom nearby moves 1.2 Å away from the site, and then has 4 Te at 2.75 to 3.06 Å, while 3 other Cd atoms move 1.1 to 1.2 Å away from the site.", "No run was made at a negative charge, since the search stops where PBEsol shows no level of the defect's own for more electrons, so such a state isn't ruled out.", "The remaining notes are on the crystal's structure and ground state.", "The crystal's relaxation began in space group P3_121 with 6 atoms in the primitive cell, and ended within 0.03 Å of the higher symmetry of space group P6_422.", "The crystal lies 72 meV per atom above another structure of this formula, a measured one (COD 9008840) in space group F-43m."]}, "run_times": {"this_property": ["Our DFT code, r²SCAN single point, 2 runs (6 atoms): 9 s (75 k-points) and 12 s (243 k-points) on 4 vCPUs (AMD EPYC).", "Our DFT code, r²SCAN single point with band energies, 2 runs (6 atoms, 144 k-points): 11 s (bands at 6 k-points) and 19 s (bands at 70 k-points) on 4 vCPUs (AMD EPYC).", "Our DFT code, HSE06 single point with band energies (6 atoms, 72 k-points, bands at 1 k-point): 45 s on 16 vCPUs (AMD EPYC).", "Our DFT code, r²SCAN single point with band energies (6 atoms, 144 k-points, bands at 4 k-points): 11 s on 4 vCPUs (AMD EPYC).", "Our DFT code, r²SCAN DFPT Γ-point phonons, permittivity and Born charges with their ground state (6 atoms, 144 k-points, further k-points of its own for the field's response): 56 s on 16 vCPUs (AMD EPYC).", "pydefect, finite-size charge corrections, 8 runs: 2 to 3 s each on 4 vCPUs, summing to 19 s.", "Its runs, timed or not, include those on the perfect crystal, and the semilocal search for the defect's structures."]}}